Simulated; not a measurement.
{"formula": "Ni3Ge0.5Sn0.5", "space_group": "Pm-3m", "property": "random alloy", "of": {"alloy": "Ni3Ge1-xSnx", "x": 0.5}, "method": {"name": "r²SCAN on a special quasirandom cell of 64 atoms, at 0 K and without the entropy of mixing", "program": "The DFT code, and icet 4.0 for the arrangement", "known_error": "We have no test on such alloys, and in our tests on eight alloys of two metals, the mixing energy missed the measured or fitted one by 17 meV per atom on average, and by 48 in Cu–Au."}, "notes": ["Neither end member was found to have moments, and the cell was calculated without spin.", "The distances are means over each shared site's 12 nearest atoms.", "r²SCAN puts grey tin, the reference for Sn, about 0.1 eV per atom too far below white tin, the metal (against the real difference in Mehl et al., arXiv:2010.07168). So a metal's formation energy can be about 0.1 eV too high for each Sn atom, as our fit to measured intermetallics also finds, with a wide scatter. That changes its energy above the hull only where elemental Sn is a competing phase."], "caution": "Some of these results are doubtful; see the notes after them.", "values": {"mixing_energy_meV_per_atom": 13.3, "interaction_parameter_eV_per_shared_site": 0.213, "formation_energy_eV_per_atom": -0.173, "density_g_per_cm3": 9.56, "volume_Å3_per_atom": 11.8, "volume_above_vegards_law_percent": 0.3, "mean_nearest_neighbour_distances_Å": {"Ni–Ge": 2.52, "Ni–Sn": 2.59}}, "structure": {"cell": {"a": 3.614}, "sites": [["Ni", "3c", 0, 0.5, 0.5], [{"Ge": 0.5, "Sn": 0.5}, "1a", 0, 0, 0]], "relaxed_in": "r²SCAN", "starting_structure": "one between the relaxed Ni3Ge and Ni3Sn, both begun in the structure of Ni3Ge, which is a calculated one from the Materials Project"}, "ground_state": {"method": "r²SCAN", "program": "dft", "energy_above_hull_meV_per_atom": 16}, "notes_on_the_results": {"notes": ["The mixing energy takes the end members on the cell's own k-points, and would be 13.3 meV per atom with them on their usual meshes. In our tests on small cells of metals, the k-points left errors of up to 4 meV per atom in the mixing energy.", "The structure is the supercell's average, in Ni3Ge's symmetry, and the atoms lie up to 0.09 Å from its sites. A learned potential took the relaxation's first steps, and DFT finished it.", "The formation energy is relative to ferromagnetic fcc Ni, diamond Ge and grey Sn.", "Another structure of this formula, one built by analogy with a form of Ni₆GeSi, in space group P4/mmm, lies 7 meV per atom below the crystal. That structure has a formation energy of −0.180 eV per atom and 11.8 Å³ per atom, and is listed with 8 atoms in its primitive cell. On its own mesh of k-points, that structure's gap is zero in r²SCAN."]}, "run_times": {"this_property": ["r²SCAN single point, 24 runs: from 3 s (4 atoms, 256 k-points, spin-polarised) to 24 s (8 atoms, 432 k-points, spin-polarised, light settings) on 4 vCPUs, summing to 3.5 min.", "r²SCAN single point (64 atoms, 5×5×5 k-mesh): 4.3 min on 16 vCPUs (AMD EPYC).", "r²SCAN relaxation, 4 runs (4 atoms): from 12 s (686 k-points, spin-polarised, 5 steps) to 27 s (864 k-points, spin-polarised, 5 steps) on 4 vCPUs (AMD EPYC), summing to 66 s.", "r²SCAN relaxation, 2 runs (4 steps): 8 s (4 atoms, 4,394 k-points, spin-polarised) and 4.7 min (64 atoms, 60 k-points) on 16 vCPUs (AMD EPYC).", "r²SCAN single point with band energies, 2 runs (4 atoms, bands at 176 k-points): 5 s (11×11×11 k-mesh) and 7 s (864 k-points) on 4 vCPUs (AMD EPYC).", "The learned potential PET-OMat, first guess at the structure, which DFT may not use (4 atoms): 9 s on 4 vCPUs (AMD EPYC).", "The learned potential PET-MAD, relaxations of the shaken end members, with the choice of their supercell (64 atoms): 46 s on 4 vCPUs (AMD EPYC).", "icet and the learned potential PET-MAD, search for a special quasirandom structure, and its relaxation to start DFT from (64 atoms): 43 s on 4 vCPUs (AMD EPYC).", "Together these used 2.8 vCPU-hours.", "Its runs, timed or not, include those on its pure end members."]}}